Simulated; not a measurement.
{"subject": "Segregation of F as an interstitial to the Σ11 (113)[1-10] symmetric tilt boundary of NiSi2 (fluorite)", "series": ["Guests as interstitials at the Σ11 (113)[1-10] symmetric tilt boundary of NiSi2 (fluorite), in which the guest changes", "F as an interstitial at the grain boundaries of NiSi2 (fluorite), in which the boundary changes"], "method": "Plane-wave PAW r²SCAN, at a cutoff of 570 eV, with no spin–orbit coupling, zero-point energy or entropy. The periodic cell has 126 sites and one guest for every 0.72 nm² of the boundary, 8.5 Å from its images. Its size is fixed, and its second boundary, whose atoms are held, is 11.7 Å away. The learned potential PET-MAD proposed forms at the boundary from 62 starts. r²SCAN relaxed 9 of those forms, mostly the likeliest to be lowest. The perfect crystal, in a cell of 96 sites, was searched likewise. The potential also started the guest on the host's sites, with that atom pushed into a hole or onto the face, and in further holes. Forms that DFT found lower from those are included. Throughout, the perfect crystal included, the guest is an added atom. It may prefer another sort of site, which isn't compared here. A guest beside a vacancy wasn't tried, and a large one may lie lower there. Relaxations ran to 0.015 eV/Å, looser than the program's default, on 5 k-points with a Gaussian smearing of 0.25 eV. Each energy is a single point on 35 k-points, at a smearing of 0.15 eV, with a search for lower electronic states, extrapolated to no smearing. In those the program solves a few k-points and interpolates to the rest, which isn't its default, and the search's trials take a coarser mesh. The other cells' meshes are about as dense. The other methods are such single points on r²SCAN's lowest structures, scaled to their own volume of NiSi2: PBEsol (510 eV, lengths × 1.0007) and RPBE (510 eV, lengths × 1.0174). Neighbours are an element's atoms up to 1.25 times as far as its nearest. A Bader charge is left out where the program warned that the basins are ill-defined. A segregation energy is a form's energy less that of the guest's lowest form in the perfect crystal, so a negative one means that the boundary binds it. Whether the guest would dissolve or precipitate isn't tested.", "known_errors": "In our tests on 6 cases in conducting compounds, twice the area moved the lowest segregation energy by 0.03 eV on average (3% of the mean size, and at most 0.05 eV), and the change in the work of separation by 0.02 eV on average (2% of the mean size, and at most 0.03 eV). Harder searches on other potentials found a form over 0.05 eV lower, in the bulk or at the boundary, in 1 of 20 random cases, and on the faces in 1 of 20. The wider cells were of NiAl, RuAl and TiN, the searches were in those, ZrN and TaN, and neither had a silicide or an antisite. An added guest in a conducting compound has many forms. ", "lab_check": "Too few measurements could be compared to pass or fail our segregation energies in conducting compounds. Against the only one, a loosely measured free energy in NiAl, r²SCAN bound the guest too strongly, by 438% of the measured size.", "clean_boundary": {"method": "r²SCAN", "crystal": "fluorite", "sigma": 11, "disorientation_deg": 50.48, "energy_J_m2": 0.734, "excess_volume_A": 0.31, "work_of_separation_J_m2": 2.15, "roomiest_hole_radius_A": 2.31, "roomiest_hole_radius_in_the_bulk_A": 2.33, "repeat_in_coincidence_cells": 1, "found_by": "A search of 2,707 trials on interatomic potentials, ranked by the learned PET-MAD, varied the grains' slide, the boundary's number of atoms and its repeat, at the crystal's composition. r²SCAN relaxed the lowest candidates, and this is the lowest of those that ended soundly, or the simplest that ties with it."}, "in_the_perfect_crystal": [{"form": "interstitial", "r²SCAN": {"nearest_site_of_the_clean_cell_A": 2.33, "guest_to_neighbours_A": {"Si": [2.35, 2.35, 2.35, 2.35, 2.35, 2.35, 2.35, 2.35], "Ni": [2.75, 2.75, 2.75, 2.75, 2.75, 2.76]}, "guest_Voronoi_volume_A3": 10.1, "largest_move_of_the_host_A": 0.06, "guest_Bader_charge_e": -0.89}}, {"form": "interstitial", "r²SCAN": {"nearest_site_of_the_clean_cell_A": 1.38, "guest_to_neighbours_A": {"Si": [1.78, 1.78], "Ni": [2.04, 2.53]}, "guest_Voronoi_volume_A3": 12.3, "largest_move_of_the_host_A": 0.53, "guest_Bader_charge_e": -1.0, "above_the_lowest_eV": 0.83}}], "at_the_boundary": [{"form": "interstitial, on the plane", "such_places_per_nm2": 4.16, "r²SCAN": {"nearest_site_of_the_clean_cell_A": 1.04, "guest_to_neighbours_A": {"Si": [1.65]}, "guest_Voronoi_volume_A3": 15.1, "largest_move_of_the_host_A": 1.35, "guest_Bader_charge_e": -0.93, "segregation_energy_eV": -2.48}}, {"form": "near a site of Si, whose atom it has pushed into a hole, on the plane", "such_places_per_nm2": 4.16, "r²SCAN": {"site_without_the_guest": {"neighbours": "3 Ni at a mean 2.36 Å and 4 Si at a mean 2.48 Å", "Voronoi_volume_A3": 15.3}, "guest_to_the_pushed_atom_A": 2.4, "guest_off_that_site_A": 1.03, "guest_to_neighbours_A": {"Si": [1.65]}, "guest_Voronoi_volume_A3": 15.0, "largest_move_of_the_host_but_for_the_pushed_atom_A": 0.37, "guest_Bader_charge_e": -0.93, "segregation_energy_eV": -2.34}}, {"form": "interstitial, on the plane", "such_places_per_nm2": 4.16, "r²SCAN": {"nearest_site_of_the_clean_cell_A": 1.45, "guest_to_neighbours_A": {"Si": [1.64]}, "guest_Voronoi_volume_A3": 12.9, "largest_move_of_the_host_A": 0.62, "segregation_energy_eV": -2.24}}, {"form": "interstitial, 1.6 Å from the plane", "such_places_per_nm2": 8.31, "r²SCAN": {"nearest_site_of_the_clean_cell_A": 1.13, "guest_to_neighbours_A": {"Si": [1.69], "Ni": [2.01]}, "guest_Voronoi_volume_A3": 12.7, "largest_move_of_the_host_A": 0.7, "guest_Bader_charge_e": -0.91, "segregation_energy_eV": -0.89}}, {"form": "interstitial, 2.1 Å from the plane", "such_places_per_nm2": 8.31, "r²SCAN": {"nearest_site_of_the_clean_cell_A": 1.36, "guest_to_neighbours_A": {"Si": [1.63]}, "guest_Voronoi_volume_A3": 13.8, "largest_move_of_the_host_A": 0.91, "guest_Bader_charge_e": -0.94, "segregation_energy_eV": -0.84}}, {"form": "interstitial, on the plane", "such_places_per_nm2": 4.16, "r²SCAN": {"nearest_site_of_the_clean_cell_A": 1.03, "guest_to_neighbours_A": {"Si": [1.63], "Ni": [2.07]}, "guest_Voronoi_volume_A3": 12.6, "largest_move_of_the_host_A": 0.74, "segregation_energy_eV": -0.69}}], "lowest_form": {"segregation_energy_eV": {"r²SCAN": -2.48, "PBEsol": -2.06, "RPBE": -2.24}, "agreement": "The methods agree on the sign. In r²SCAN, PBEsol and RPBE the boundary binds the guest. They span 0.42 eV, or 17% of the largest."}, "cohesion": {"method": "The cell is parted at the weakest cut that was found for the clean boundary (others may be as weak) by 13 Å of vacuum, with a dipole correction, and relaxed. The change in the work of separation is the guest's energy on the faces less that in its lowest form at the boundary (Rice and Wang's measure), so a positive one strengthens it and a negative one embrittles it. This is ideal brittle parting, with no plasticity, and it matters only as far as the guest gathers there. r²SCAN relaxed 5 of the potential's forms on the faces.", "lab_check": "Too few measurements could be compared to pass or fail our changes to cohesion in conducting compounds. r²SCAN had the right sign for 0 of 2 guests that mechanical tests find to strengthen NiAl's boundaries, or for 2 of 2 with the guest left where the cut finds it. No other compound was checked.", "with_the_guest_in_its_lowest_form_on_or_just_under_either_face": {"form": "added, 1.5 Å beyond the outermost plane of a face that ends in Ni and Si", "r²SCAN": {"guest_to_neighbours_A": {"Si": [1.61]}, "largest_move_of_the_host_A": 0.52, "guest_Bader_charge_e": -0.88, "change_in_work_function_eV": 0.11, "segregation_energy_eV": -3.48}, "change_in_work_of_separation_eV_per_guest": {"r²SCAN": -1.0, "PBEsol": -1.02, "RPBE": -1.11}, "at_this_coverage": {"r²SCAN": {"J_m2": -0.22, "percent_of_the_clean_work": -10.3}}, "agreement": "The methods agree on the sign. In r²SCAN, PBEsol and RPBE it lowers the work of separation of the boundary. They span 0.11 eV, or 10% of the largest."}, "with_the_guest_left_where_that_cut_finds_it": {"form": "added, 1.4 Å beyond the outermost plane of a face that ends in Ni and Si", "r²SCAN": {"guest_to_neighbours_A": {"Si": [1.61]}, "largest_move_of_the_host_A": 0.54, "guest_Bader_charge_e": -0.88, "change_in_work_function_eV": 0.09, "segregation_energy_eV": -3.41}, "change_in_work_of_separation_eV_per_guest": {"r²SCAN": -0.93, "PBEsol": -0.96, "RPBE": -1.05}, "at_this_coverage": {"r²SCAN": {"J_m2": -0.21, "percent_of_the_clean_work": -9.6}}, "agreement": "The methods agree on the sign. In r²SCAN, PBEsol and RPBE it lowers the work of this parting, which isn't the easiest. They span 0.12 eV, or 11% of the largest."}}, "structure": {"about": "The lowest form at the boundary, relaxed in r²SCAN, in Å, from the guest outwards. The boundary is normal to z.", "cell": [[5.713, -6.316, 0.0], [5.713, 6.316, 0.0], [0.0, 0.0, 23.364]], "atoms": "F 0.00 0.00 0.00; Si 0.97 -1.33 0.01; Si -2.36 0.34 0.08; Ni -1.69 -0.73 2.03; Ni -1.74 -0.81 -2.00; Si 2.84 0.21 0.01; Ni 2.11 -0.79 1.98; Ni 2.13 -0.83 -1.95; Si -1.64 1.51 -2.05; Si 0.23 -0.29 -3.04; Si -1.60 1.57 2.14; Si 0.24 -0.24 3.10; Ni -1.64 2.75 0.04; Si 0.28 3.11 -1.27; Si 2.20 1.47 -2.11; Si 2.20 1.53 2.11; Ni 2.29 2.55 -0.02; Si 0.36 3.22 1.34; Ni 0.34 -3.53 0.02; Si -1.61 -2.97 1.34; Si -1.50 -3.08 -1.32; Si -3.44 -1.62 -0.75; Ni 0.27 2.07 -3.33; Ni 0.29 2.12 3.38; Si 2.26 -3.05 -1.36; Si 2.25 -3.04 1.41; Si -1.64 -1.96 3.89; Si -1.62 -2.02 -3.88; Si -3.58 -0.25 3.10; Si -4.74 0.38 0.06; Si -3.59 -0.28 -3.12; Si 2.17 -2.00 -3.86; Si 2.16 -1.96 3.90; Si 4.10 -0.32 -3.00; Si 4.06 -0.27 3.06; Si -1.04 5.05 0.06; Si 0.26 -4.71 2.12; Si 0.32 -4.79 -2.04; Ni -3.53 2.04 -3.35; Ni -3.54 2.09 3.39; Ni 0.26 -1.46 -5.13; Ni 0.26 -1.43 5.17; Si 0.27 0.85 -5.32; Si 0.28 0.89 5.37; Si -1.63 2.60 -4.55; Si -1.63 2.64 4.59; Ni -1.58 -4.29 -3.32; Ni -1.63 -4.23 3.38; Si 2.20 2.59 -4.54; Si 2.19 2.64 4.60; Ni 0.32 5.44 -1.84; Si 0.26 4.32 -3.84; Si 0.27 4.38 3.88; Ni 0.25 5.54 1.92; Si 0.28 -3.71 -4.57; Si 0.27 -3.68 4.60; Ni -3.55 -1.47 -5.13; Ni -3.55 -1.43 5.17; Si -3.53 0.85 -5.37; Si -3.54 0.88 5.39; Si -1.64 -0.89 -6.32; Si -1.65 -0.86 6.35; Ni 4.08 -1.46 -5.11; Ni 4.07 -1.43 5.16; Si 2.17 -0.89 -6.31; Si 2.17 -0.87 6.35; Si 4.10 0.84 -5.33; Si 4.09 0.88 5.37; Ni -1.62 1.42 -6.53; Ni -1.63 1.45 6.56; Ni 2.18 1.42 -6.51; Ni 2.18 1.44 6.56; Si 0.26 -2.64 -7.10; Si 0.26 -2.62 7.14; Si 0.28 1.95 -7.80; Si 0.27 1.97 7.84; Si -1.64 3.68 -7.09; Ni 0.28 -4.90 -6.54; Ni 0.27 -4.87 6.57; Si -1.64 3.70 7.13; Si 2.16 3.67 -7.10; Si 2.16 3.69 7.13; Si 0.26 5.42 -6.32; Si 0.26 5.45 6.35; Ni -1.65 -2.09 -8.32; Si -1.60 0.26 -8.61; Ni -1.65 -2.08 8.36; Si -1.60 0.28 8.63; Si -3.53 1.96 -7.81; Si -3.54 1.97 7.84; Ni 2.16 -2.09 -8.31; Ni 2.16 -2.08 8.35; Si 2.21 0.27 -8.60; Si 2.21 0.27 8.64; Si -1.63 -4.36 -7.80; Si -1.63 -4.34 7.84; Ni 0.25 4.22 -8.32; Ni 0.25 4.24 8.35; Si 0.24 -1.55 -9.58; Si 0.23 -1.54 9.61; Ni 0.33 0.79 -9.72; Ni 0.33 0.79 9.76; Si -5.41 0.26 -8.61; Si -5.41 0.27 8.64; Si -3.57 -1.55 -9.58; Ni -3.48 0.79 -9.72; Si -3.58 -1.55 9.61; Ni -3.48 0.79 9.76; Si 4.04 -1.55 -9.58; Si 4.04 -1.54 9.61; Ni 4.14 0.79 -9.72; Ni 4.14 0.79 9.76; Si 0.14 3.05 -10.34; Si 0.14 3.05 10.37; Si -1.76 -3.26 -10.34; Si -1.76 -3.26 10.37; Si 2.04 -3.26 -10.34; Si 2.04 -3.26 10.37; Si -0.33 -0.22 -11.67; Si 1.60 1.28 -11.67; Si -2.21 1.28 -11.67; Ni 0.12 -2.68 -11.67; Si 3.47 -0.22 -11.67; Ni -1.79 3.64 -11.67; Si -4.14 -0.22 -11.67; Ni 2.02 3.64 -11.67; Si -0.30 -5.04 -11.67"}, "run_times": ["relaxations with the learned potential PET-MAD, which propose the guest's sites, 4 runs (96 to 126 atoms): 245 to 392 s each on 16 vCPUs (AMD EPYC).", "r²SCAN relaxation, 36 runs (96 to 127 atoms): 101 to 825 s each on 8 vCPUs (AMD EPYC, Intel Xeon).", "r²SCAN single point, with a search for lower electronic states, in the DFT code, 3 runs (96 to 97 atoms): 470 to 655 s each on 8 vCPUs (AMD EPYC).", "PBEsol stresses of the perfect crystal, for its lattice, in the DFT code (3 atoms): 6 s on 16 vCPUs (AMD EPYC).", "PBEsol single point, with a search for lower electronic states, in the DFT code, 2 runs (96 to 97 atoms): 281 to 307 s each on 8 vCPUs (AMD EPYC).", "RPBE stresses of the perfect crystal, for its lattice, in the DFT code (3 atoms): 6 s on 16 vCPUs (AMD EPYC).", "RPBE single point, with a search for lower electronic states, in the DFT code, 2 runs (96 to 97 atoms): 262 to 328 s each on 8 vCPUs (AMD EPYC).", "r²SCAN single point, with a search for lower electronic states, in the DFT code, 4 runs (126 to 127 atoms): 30 to 57 s each on one H200.", "r²SCAN single point, with a search for lower electronic states, in the DFT code, 2 runs (127 atoms): 35 to 59 s each on one H100.", "r²SCAN single point, with a search for lower electronic states, in the DFT code, 4 runs (127 atoms): 497 to 952 s each on 16 vCPUs (AMD EPYC, Intel Xeon).", "PBEsol single point, with a search for lower electronic states, in the DFT code, 2 runs (127 atoms): 21 to 25 s each on one H100.", "PBEsol single point, with a search for lower electronic states, in the DFT code, 3 runs (126 to 127 atoms): 18 to 26 s each on one H200.", "RPBE single point, with a search for lower electronic states, in the DFT code, 2 runs (127 atoms): 23 to 35 s each on one H100.", "RPBE single point, with a search for lower electronic states, in the DFT code, 3 runs (126 to 127 atoms): 25 to 29 s each on one H200."]}